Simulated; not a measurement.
{"formula": "NiAuBi3", "space_group": "P2_1/m", "property": "orbital make-up of the electronic states", "method": {"name": "r²SCAN+rVV10, with Löwdin's projections of the states", "program": "our DFT code", "known_error": "In our tests on 61 crystals, our DFT code and VASP agreed within 0.05 eV on a centre and 1 point on a share nine times in ten, but another choice of orbitals often changes a share by 10 to 60% of itself, and typically moves a centre by 0.1 eV, or by 0.3 for an early metal's d and 0.7 for a metal's p."}, "notes": ["Our DFT code projects the states on free atoms' orbitals, made orthogonal by Löwdin's method, and our own script averages over energy, so counts and shares are approximate.", "A shell's centre is the mean energy of the middle 80% of its filled states, over all its element's atoms, and its marks are the means around their 10% and 90% points. Its count includes its share of the bonds, so a formally empty shell has one too.", "Energies are from the Fermi level, and states are counted down to −12 eV, or −17 for Bi 6s and Bi 6p. A shell may have gaps between its marks, so its centre is a mean and needn't be a level. Weight in a distant band can pull a mark far out, and the centre too.", "Densities of states are of both spins, and are converged to about 5%, except beside narrow peaks and in dips. Those at the Fermi level are averaged over about 0.1 eV, so beside a steep edge they take in its tail.", "The rest of the states lies in shells that aren't named, such as most elements' outer s, or in no orbital, as between the atoms. Most metals' empty p shells aren't projected on, so their neighbours' counts and shares take in part of that weight.", "These states are calculated without spin–orbit coupling, which would split Au 5d and Bi 6p."], "structure": {"cell": {"a": 7.746, "b": 4.021, "c": 7.911, "beta": 98.03}, "sites": [["Ni", "2e", 0.073, 0.25, 0.0843], ["Au", "2e", 0.3936, 0.25, 0.7132], ["Bi", "2e", 0.0184, 0.25, 0.715], ["Bi", "2e", 0.3481, 0.25, 0.3381], ["Bi", "2e", 0.7194, 0.25, 0.0208]], "relaxed_in": "r²SCAN+rVV10", "starting_structure": "a calculated one from the Alexandria database"}, "values": {"filled_shells": {"Ni 3d": {"electrons_per_atom": 8.9, "centre_eV": -2.02, "lower_mark_eV": -3.3, "upper_mark_eV": -1.0}, "Au 5d": {"electrons_per_atom": 9.7, "centre_eV": -4.7, "lower_mark_eV": -5.5, "upper_mark_eV": -3.3}, "Bi 6s": {"electrons_per_atom": 1.9, "centre_eV": -11.03, "lower_mark_eV": -12.8, "upper_mark_eV": -5.1}, "Bi 6p": {"electrons_per_atom": 3.2, "centre_eV": -3.33, "lower_mark_eV": -6.9, "upper_mark_eV": -0.7}}, "states_at_the_fermi_level_per_eV_per_atom": 0.42, "mean_states_per_eV_per_atom_in_ranges_from_the_fermi_level": {"−1.5 to 0 eV": 0.7, "−0.3 to 0 eV": 0.44, "0 to 0.3 eV": 0.43, "0 to 1.5 eV": 0.45}, "shares_at_the_fermi_level_percent": {"Bi 6p": 61, "Ni 3d": 20, "Au 5d": 4, "Bi 6s": 4, "the rest": 10}, "states_at_the_fermi_level_per_eV_per_atom_of_its_element": {"Ni 3d": 0.43, "Au 5d": 0.092, "Bi 6s": 0.028, "Bi 6p": 0.43}}, "ground_state": {"method": "r²SCAN+rVV10", "program": "our DFT code", "energy_above_hull_meV_per_atom": 14, "magnetic_order": "none"}, "notes_on_the_results": {"notes": ["Within 1.5 eV of the Fermi level the density of states, per eV and atom and averaged over about 0.1 eV, is highest (1.30) at −1.40 eV. Within 1.5 eV of the Fermi level it is lowest (0.37) at +0.55 eV."]}, "run_times": {"this_property": ["Our DFT code, r²SCAN+rVV10 single point with density of states (10 atoms, 225 k-points, 1,296-point k-mesh for the density of states): 38 s on 16 vCPUs (AMD EPYC)."]}}